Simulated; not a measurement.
{"formula": "TiRh4Al5", "space_group": "P4/mmm", "property": "orbital make-up of the electronic states", "method": {"name": "r²SCAN, with Löwdin's projections of the states", "program": "our DFT code", "known_error": "In our tests on 61 crystals, our DFT code and VASP agreed within 0.05 eV on a centre and 1 point on a share nine times in ten, but another choice of orbitals often changes a share by 10 to 60% of itself, and typically moves a centre by 0.1 eV, or by 0.3 for an early metal's d and 0.7 for a metal's p."}, "notes": ["Our DFT code projects the states on free atoms' orbitals, made orthogonal by Löwdin's method, and our own script averages over energy, so counts and shares are approximate.", "A shell's centre is the mean energy of the middle 80% of its filled states, over all its element's atoms, and its marks are the means around their 10% and 90% points. Its count includes its share of the bonds, so a formally empty shell has one too.", "Energies are from the Fermi level, and states are counted down to −12 eV, or −17 for Ti 3d and Al 3p. A shell may have gaps between its marks, so its centre is a mean and needn't be a level. Weight in a distant band can pull a mark far out, and the centre too.", "Densities of states are of both spins, and are converged to about 5%, except beside narrow peaks and in dips. Those at the Fermi level are averaged over about 0.1 eV, so beside a steep edge they take in its tail.", "The rest of the states lies in shells that aren't named, such as most elements' outer s, or in no orbital, as between the atoms. Most metals' empty p shells aren't projected on, so their neighbours' counts and shares take in part of that weight."], "caution": "The crystal's structure or ground state is in some doubt; see the notes after the results.", "structure": {"cell": {"a": 2.957, "c": 15.796}, "sites": [["Ti", "1a", 0, 0, 0], ["Rh", "2g", 0, 0, 0.2151], ["Rh", "2g", 0, 0, 0.4052], ["Al", "1d", 0.5, 0.5, 0.5], ["Al", "2h", 0.5, 0.5, 0.1197], ["Al", "2h", 0.5, 0.5, 0.309]], "relaxed_in": "r²SCAN", "starting_structure": "a calculated one from the Alexandria database"}, "values": {"filled_shells": {"Ti 3d": {"electrons_per_atom": 3.0, "centre_eV": -1.3, "lower_mark_eV": -3.8, "upper_mark_eV": -0.3}, "Rh 4d": {"electrons_per_atom": 8.5, "centre_eV": -3.44, "lower_mark_eV": -5.8, "upper_mark_eV": -1.7}, "Al 3p": {"electrons_per_atom": 2.1, "centre_eV": -4.32, "lower_mark_eV": -7.8, "upper_mark_eV": -1.3}}, "states_at_the_fermi_level_per_eV_per_atom": 0.25, "mean_states_per_eV_per_atom_in_ranges_from_the_fermi_level": {"−1.5 to 0 eV": 0.36, "−0.3 to 0 eV": 0.28, "0 to 0.3 eV": 0.29, "0 to 1.5 eV": 0.43}, "shares_at_the_fermi_level_percent": {"Rh 4d": 44, "Al 3p": 24, "Ti 3d": 23, "the rest": 9}, "states_at_the_fermi_level_per_eV_per_atom_of_its_element": {"Ti 3d": 0.56, "Rh 4d": 0.27, "Al 3p": 0.12}}, "ground_state": {"method": "r²SCAN", "program": "our DFT code", "energy_above_hull_meV_per_atom": 26, "magnetic_order": "antiferromagnetic"}, "notes_on_the_results": {"notes": ["Within 1.5 eV of the Fermi level the density of states, per eV and atom and averaged over about 0.1 eV, is highest (0.64) at +0.65 eV. Within 1.5 eV of the Fermi level it is lowest (0.25) at the Fermi level.", "The remaining notes are on the crystal's structure and ground state.", "Only some starts reach its moments, and DFT often gives such a metal moments that the real one lacks, so this one's may not be real."]}, "run_times": {"this_property": ["Our DFT code, r²SCAN single point with density of states (20 atoms, 9×9×9 k-mesh, 16×16×16 k-mesh for the density of states, spin-polarised): 85 s on 16 vCPUs (AMD EPYC)."]}}